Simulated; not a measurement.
{"formula": "Y2In3Ge", "space_group": "Pmm2", "property": "relaxed structure and formation energy", "method": {"name": "r²SCAN", "program": "dft", "known_error": "On alloys and other crystals with few anions or none in our tests, it missed measured formation enthalpies by 0.05 eV per atom and volumes by 1.5% on average. Its competing phases and elements may have used any of our builds. Put on one zero, their energies agreed within 0.13 meV per atom in nine of ten, but about one magnetic run in fifty ended in another state."}, "notes": ["The hull is built from a list of measured and predicted phases of these elements, in the same method. Most of those were relaxed by a learned potential and then loosely by DFT, which in a few left the potential's cell as it was.", "In our tests the cohesive energies of 22 transition metals missed by 0.4 eV per atom on average, and a compound carries its elements' errors in proportion.", "The states at the Fermi level are averaged over about 0.1 eV.", "A label such as Y1 counts that element's sites, in the structure's order.", "The formation energy is relative to hcp Y (ferromagnetic in r²SCAN, unlike the real metal; the moments lower that metal by about 40 meV per Y atom), tetragonal In and diamond Ge.", "Our list of phases has no other structure of this formula, so none was compared."], "values": {"formation_energy_eV_per_atom": -0.483, "energy_above_hull_meV_per_atom": 195, "cohesive_energy_eV_per_atom": 3.7, "band_gap_eV": 0.0, "states_at_fermi_level_per_eV_per_atom": 0.41, "unenhanced_sommerfeld_coefficient_mJ_per_K2_per_mol_of_atoms": 0.96, "density_g_per_cm3": 6.67, "volume_Å3_per_atom": 24.67, "magnetic_order": "none", "dimensions_of_bonding": 3, "is_polar": true, "nearest_neighbours_Å": {"In–Ge": 2.64, "In–In": 2.75, "Y–Ge": 3.13, "Y–In": 3.17}, "neighbours": {"Y1": "8 In (2 at 3.17, 4 at 3.36 and 2 at 3.41 Å) and 4 Ge at 3.31 Å", "Y2": "2 Ge at 3.13 Å, 10 In (4 at 3.29, 4 at 3.43 and 2 at 3.54 Å) and 2 Y at 3.90 Å", "In1": "2 Ge at 2.67 Å, 1 In at 2.75 Å and 6 Y (2 at 3.17 and 4 at 3.29 Å)", "In2": "3 In at 2.75 Å and 6 Y (2 at 3.41 and 4 at 3.43 Å)", "In3": "1 Ge at 2.64 Å, 2 In at 2.75 Å and 6 Y (4 at 3.36 and 2 at 3.54 Å)", "Ge": "3 In (1 at 2.64 and 2 at 2.67 Å) and 6 Y (2 at 3.13 and 4 at 3.31 Å)"}, "shortest_distances_of_other_pairs_Å": {"Ge–Ge": 3.9}, "lowest_mixture_of_other_formulas": [{"formula": "YIn3", "space_group": "Pm-3m", "share_of_atoms": 0.667, "formation_energy_eV_per_atom": -0.528, "structure_is_from": "the Materials Project"}, {"formula": "YGe", "space_group": "Cmcm", "share_of_atoms": 0.333, "formation_energy_eV_per_atom": -0.977, "structure_is_from": "the Materials Project"}], "energy_above_that_mixture_meV_per_atom": 195}, "structure": {"cell": {"a": 3.899, "b": 4.717, "c": 8.047}, "sites": [["Y", "1a", 0, 0, 0], ["Y", "1b", 0, 0.5, 0.4613], ["In", "1c", 0.5, 0, 0.3112], ["In", "1c", 0.5, 0, 0.6529], ["In", "1d", 0.5, 0.5, 0.8283], ["Ge", "1d", 0.5, 0.5, 0.1563]], "relaxed_in": "r²SCAN", "before_relaxation": {"source": "a guess, made by putting other elements into a structure that a learned potential had relaxed, and scaling its cell", "space_group": "Pmm2", "cell": {"a": 4.321, "b": 4.425, "c": 7.635}, "sites": [["Y", "1a", 0, 0, 0], ["Y", "1b", 0, 0.5, 0.4944], ["In", "1c", 0.5, 0, 0.3348], ["In", "1c", 0.5, 0, 0.6667], ["In", "1d", 0.5, 0.5, 0.8261], ["Ge", "1d", 0.5, 0.5, 0.1617]]}}, "notes_on_the_results": {"notes": ["DFT reaches this structure both by itself and after a learned potential has taken the relaxation's first steps. No distortion of lower symmetry was looked for, except any that an order of spins or orbitals brings, so the crystal may be unstable against one.", "No lower state came from starting with parallel or opposed spins."]}, "run_times": {"relaxation_and_ground_state": ["The learned potential PET-MAD, first guess at the structure, which DFT may not use (6 atoms): 12 s on 4 vCPUs (AMD EPYC).", "r²SCAN single point, 12 runs: from 10 s (6 atoms, 256 k-points, light settings) to 26 s (6 atoms, 240 k-points, spin-polarised, light settings) on 4 vCPUs (AMD EPYC), summing to 3.7 min.", "r²SCAN single point (12 atoms, 120 k-points, spin-polarised, light settings): 9 s on 16 vCPUs (AMD EPYC).", "r²SCAN relaxation, 3 runs (6 atoms): from 13 s (108 k-points, 4 steps) to 22 s (252 k-points, 6 steps) on 4 vCPUs (AMD EPYC), summing to 55 s.", "r²SCAN single point with band energies (6 atoms, 320 k-points, bands at 275 k-points): 9 s on 16 vCPUs (AMD EPYC).", "Together these used 24 vCPU-minutes."]}}